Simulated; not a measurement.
{"formula": "MnAg2Au9", "space_group": "P4/mmm", "property": "magnetocrystalline anisotropy and orbital moments", "method": {"name": "r²SCAN with spin–orbit coupling, in the projected form, by second variation, summed by tetrahedra", "program": "dft", "known_error": "On 20 ferromagnetic metals in our tests, given their measured structures and orders, it had the measured easy direction for 16 and the anisotropy constant within a factor of two for 10, but another order can reverse its sign. r²SCAN has no unique form for spins that can tilt. On 60 random magnets with small cells, in the DFT code but with smearing, older PAW data and coarser k-meshes, the spin–orbit part in its multicollinear form, which we trust less, differed from the projected form's by a median of 21%, and had the other sign for 6. In the projected form, second variation came within 10% of self-consistent runs for 56 of the 58 of those that had both."}, "notes": ["In the calculated order, spins are opposed in half of the Mn–Mn pairs at 4.12 Å and in all at 5.83 Å. The real crystal's pattern can be another.", "With so heavy an element, second variation can be a third off a self-consistent result.", "The anisotropy is for 0 K, and includes the dipolar energy. We haven't tested the orbital moments against measurements.", "An element's sites are numbered as they come in the structure.", "The remaining notes are on the crystal's structure and ground state.", "r²SCAN can give a metal moments that are too large, or that the real one lacks, and can choose the wrong order."], "caution": "The crystal's structure or ground state is in some doubt; see the notes after the results.", "structure": {"cell": {"a": 4.121, "c": 12.221}, "sites": [["Mn", "1a", 0, 0, 0], ["Ag", "2g", 0, 0, 0.3327], ["Au", "1c", 0.5, 0.5, 0], ["Au", "2e", 0, 0.5, 0.5], ["Au", "2h", 0.5, 0.5, 0.332], ["Au", "4i", 0, 0.5, 0.1628]], "relaxed_in": "r²SCAN", "starting_structure": "a calculated one from the Alexandria database"}, "values": {"anisotropy_constant_MJ_per_m3": 0.2, "anisotropy_energy_meV_per_magnetic_atom": 0.26, "easy_axis": "a", "direction_is_clear_of_the_k_point_error": true, "orbital_moments_μB": {"spins along a": {"Mn": -0.002, "Au4": 0.009}, "spins along c": {"Mn": -0.001, "Au4": 0.009}}}, "ground_state": {"method": "r²SCAN", "program": "dft", "energy_above_hull_meV_per_atom": 9, "magnetic_order": "antiferromagnetic"}, "notes_on_the_results": {"notes": ["Spin–orbit coupling is added to the collinear state by second variation. In r²SCAN the spin moments within atomic spheres are Mn ±4.38 μB.", "The easiest direction is a. Spins along c cost 0.262 meV per magnetic atom more, and along b, the hardest, 0.264. The barrier between the first two is K = 0.202 MJ/m³, to within about 0.028 from the k-points and how they are summed. The order has less symmetry than the crystal, and this is for the domain whose spins are reversed by the shortest step along b and kept by that along a.", "In meV per magnetic atom, the energy along c less that along a is made of +0.218 from spin–orbit coupling in second variation with smearing, +0.014 from removing the smearing and +0.030 from the dipolar fields between the atoms (without a sample's shape). Half the change in each element's spin–orbit energy is Mn +0.014, Ag −0.008, Au +0.229. That splits what two elements cause together equally between them, and would add up to the first part if second order were exact.", "Orbital moments are means over a site's atoms, projected on orthogonalised (Löwdin) atomic orbitals, in second variation, and positive where parallel to the atom's spin.", "The dipolar part is summed over the spin density of the run without spin–orbit coupling. It leaves out each atom's field on itself, taking an atom to be all the points that lie nearest to it.", "In its projected form, r²SCAN sees the spin density only along the direction that is being tested, so a tilt of the spins away from that direction has no exchange field.", "The finest k-mesh has 1,080 points. The directions' energies are summed on it by tetrahedra, which have no smearing but converge more slowly with the k-mesh. The density, the spin and orbital moments and the elements' shares have a Gaussian smearing of 0.1 eV. The PAW data and the cutoff, of 528 eV, are the defaults of the DFT code.", "The remaining notes are on the crystal's structure and ground state.", "In its magnetic order, a distortion strains the crystal by up to 0.3%, which is averaged out in the structure that is given."]}, "run_times": {"this_property": ["r²SCAN single point (24 atoms, 135 k-points, spin-polarised): 94 s on 16 vCPUs (Intel Xeon).", "NumPy and SciPy, dipolar sum over the spin density: 15 s on 16 vCPUs (Intel Xeon).", "r²SCAN single point with force-theorem magnetic anisotropy, continued from the converged state (24 atoms, 135 k-points, 1,080-point k-mesh for the non-self-consistent bands, spin-polarised): 10 min on 16 vCPUs (Intel Xeon).", "Together these used 3.2 vCPU-hours."]}}